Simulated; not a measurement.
{"formula": "Tm4Os7Ge6", "space_group": "Im-3m", "property": "magnetic moments under pressure", "method": {"name": "r²SCAN, from cells of slightly less and more volume with the shape and atoms relaxed, at 0 K", "program": "our DFT code", "known_error": "In our tests of r²SCAN on three strongly magnetic metals, the net moment's fall with pressure was within 12% of the measured one in two of them, but three times too small in YFe₂, and in 29 crystals whose d ln m/d ln V was 1 or more, another meta-GGA found no magnetic order in half, and typically differed by a factor of two in the rest; none of those tests used our PAW files with 4f in the core."}, "notes": ["The values leave out spin–orbit coupling.", "The remaining notes are on the crystal's structure and ground state.", "Tm is calculated as trivalent, with its 4f electrons held in the core, so their moment and levels are left out. Its PAW file is pslibrary's, regenerated with an added f projector that was set by agreement with VASP.", "The ground state's values with spin–orbit coupling are our DFT code's without it, plus the changes that VASP finds in r²SCAN, since our DFT code can't add it with our PAW files that hold 4f electrons in the core.", "r²SCAN can give a metal moments that are too large, or that the real one lacks, and can choose the wrong order."], "structure": {"cell": {"a": 8.27}, "sites": [["Tm", "8c", 0.25, 0.25, 0.25], ["Os", "2a", 0, 0, 0], ["Os", "12d", 0.25, 0, 0.5], ["Ge", "12e", 0.3109, 0, 0]], "relaxed_in": "r²SCAN", "starting_structure": "a calculated one from the Materials Project"}, "values": {"log_moment_slope_with_log_volume": null, "hydrostatic_bulk_modulus_GPa": 187}, "ground_state": {"method": "r²SCAN", "program": "our DFT code", "energy_above_hull_meV_per_atom": 8, "magnetic_order_without_4f_moments": "ferromagnetic", "kind_of_order_is_decided_in_this_method": false}, "notes_on_the_results": {"notes": ["With 2% less and more volume (steps of 0.02 in ln V), and the shape and atoms relaxed, in the same magnetic order, the pressure changes by +3.91 and −3.57 GPa, which is a bulk modulus of 187 GPa.", "The moments are lost when squeezed, so no slope is given. From the squeezed cell to the stretched one, the integral of the spin density's size is 0.000, 0.065 and 0.095 μB per atom."]}, "run_times": {"this_property": ["Our DFT code, r²SCAN relaxation in a fixed cell, 4 runs (17 atoms, 7×7×7 k-mesh, spin-polarised, 3 steps): 32 to 43 s each on 16 vCPUs (AMD EPYC), summing to 2.4 min."]}}